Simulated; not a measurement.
{"formula": "TlTa(PO4)2", "space_group": "C2/m", "property": "spin–orbit splittings at the band edges", "method": {"name": "r²SCAN with spin–orbit coupling", "program": "dft", "known_error": "In our tests on 11 semiconductors with no atom heavier than tellurium, r²SCAN's split-off energies were typically 5% under the measured ones (in Carrier and Wei, arXiv:cond-mat/0403409), while its gaps are usually too narrow, and its spin splittings have had only one test against measurement (Sakano et al., arXiv:1205.3005)."}, "notes": ["The bands, and so the gap, were made self-consistent with spin–orbit coupling, with no atom moved.", "The crystal has an inversion, which with time reversal keeps every level twofold, so no band's spins are split.", "Coordinates of k are in the reciprocal axes of the conventional cell.", "The remaining notes are on the crystal's structure and ground state.", "In a wide-gap oxide of Ti, V, Nb, Ta, Mo or W, the gap in r²SCAN is typically 0 to 15% below the measured edge of absorption, by our tests."], "structure": {"cell": {"a": 8.645, "b": 5.238, "c": 8.365, "beta": 92.91}, "sites": [["Tl", "2a", 0, 0, 0], ["Ta", "2c", 0, 0, 0.5], ["P", "4i", 0.3561, 0, 0.7044], ["O", "4i", 0.2136, 0, 0.5826], ["O", "4i", 0.3162, 0, 0.8741], ["O", "8j", 0.0465, 0.2633, 0.341]], "relaxed_in": "r²SCAN", "starting_structure": "a calculated one from the Open Quantum Materials Database"}, "values": {"r²SCAN_gap_without_the_coupling_eV": 3.72, "r²SCAN_gap_with_the_coupling_eV": 3.64, "valence_top_at": "zone-boundary point k = (1, 0, −0.5)", "conduction_bottom_at": "zone-boundary point k = (0, 0, 0.5)", "valence_spin_splitting_meV": 0, "valence_spin_splitting_coefficient_α_eV_Å": 0, "conduction_spin_splitting_meV": 0, "conduction_spin_splitting_coefficient_α_eV_Å": 0}, "ground_state": {"method": "r²SCAN", "program": "dft", "energy_above_hull_meV_per_atom": 0, "magnetic_order": "none"}, "notes_on_the_results": {"notes": ["Without the coupling, neither edge is a threefold level that lies clear of the other bands, so no split-off energy is given.", "The remaining notes are on the crystal's structure and ground state.", "An estimate puts this formula's other structure higher. It rests on a stored DFT result in the DFT code's r²SCAN+rVV10, shifted by a fit to the scale of the DFT code's r²SCAN. Only the shift depends on a structure that a learned potential relaxed."]}, "run_times": {"this_property": ["r²SCAN+SOC single point with band energies (12 atoms, 48 k-points, with a search for the band edges over many further k-points): 12 s on 16 vCPUs (Intel Xeon)."]}}